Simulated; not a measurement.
{"formula": "K3I2Br", "space_group": "Immm", "property": "band gap", "method": {"name": "HSE06, without phonons or spin–orbit coupling, but for the values that name the coupling", "program": "dft"}, "notes": ["The change that spin–orbit coupling makes to the gap is from HSE06 made self-consistent with it."], "values": {"band_gap_eV": 5.01, "gap_type": "direct", "valence_top_at": "Γ", "conduction_bottom_at": "Γ", "least_direct_gap_eV": 5.01, "band_gap_with_spin_orbit_eV": 4.72, "least_direct_gap_with_spin_orbit_eV": 4.72}, "structure": {"cell": {"a": 4.832, "b": 6.874, "c": 14.554}, "sites": [["K", "2a", 0, 0, 0], ["K", "4i", 0, 0, 0.3451], ["I", "4j", 0.5, 0, 0.1699], ["Br", "2d", 0.5, 0, 0.5]], "relaxed_in": "r²SCAN+rVV10", "starting_structure": "a calculated one from the Alexandria database"}, "ground_state": {"method": "r²SCAN+rVV10", "program": "dft", "energy_above_hull_meV_per_atom": 8, "band_gap_eV": 4.52, "band_gap_with_spin_orbit_eV": 4.26, "magnetic_order": "none"}, "notes_on_the_results": {"on_the_method": {"known_error": "In our tests on ten ionic halides to which it gave 4 to 6 eV, HSE06 was 1.1 to 2.6 eV narrower than the measured band gap."}}, "run_times": {"this_property": ["HSE06 single point with band energies (6 atoms, 32 k-points, bands at 3 k-points): 10 s on 16 vCPUs (Intel Xeon).", "HSE06 single point (6 atoms, 16 k-points): 8 s on 16 vCPUs (Intel Xeon).", "HSE06+SOC single point (6 atoms, 16 k-points): 31 s on 16 vCPUs (Intel Xeon).", "Together these used 13 vCPU-minutes."]}}